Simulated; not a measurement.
{"material": "amorphous Zr₇₃Co₂₇", "nominal_atomic_percent": {"Co": 27.0, "Zr": 73.0}, "how_its_cells_were_made": "The learned potential PET-OMat-S 1.0 cooled 6 melts of about 100 atoms (starting temperature 1700 to 2000 K) at 14 to 16 K/ps, with its pressure corrected to DFT's, to 45% of their starting temperature, and then to 300 K in a few ps. VASP, in r²SCAN at one k-point, with collinear spin from a ferromagnetic start, then relaxed each glass's atoms and volume at 0 K. So fast a quench leaves more disorder than a real glass has, and the composition may really crystallise or unmix.", "cell": "Number 6 of 6. One cell's values scatter about the glass's.", "atoms_in_the_cell": {"Co": 28, "Zr": 75}, "structure": {"method": "A learned potential's quench, relaxed in r²SCAN by VASP.", "cubic_cell_side_angstrom": 12.625, "positions_angstrom": {"Co": [[5.21, 11.09, 2.68], [4.51, 8.92, 6.09], [3.01, 4.0, 10.19], [6.64, 2.53, 3.5], [9.94, 1.14, 6.67], [10.42, 11.95, 9.99], [11.58, 12.15, 5.01], [6.28, 12.48, 6.7], [9.54, 8.52, 1.58], [2.15, 5.03, 4.09], [1.61, 11.3, 8.12], [1.94, 8.55, 2.01], [6.66, 5.97, 11.31], [3.1, 8.34, 10.82], [3.11, 12.17, 12.47], [8.2, 12.55, 0.67], [0.57, 2.15, 10.69], [9.82, 4.61, 8.96], [5.92, 7.31, 0.68], [3.07, 4.47, 7.93], [10.17, 0.72, 1.57], [11.52, 8.27, 11.75], [11.88, 8.53, 7.59], [8.94, 9.2, 6.76], [7.95, 5.14, 6.98], [0.95, 10.16, 3.73], [10.1, 4.42, 2.64], [11.16, 3.82, 10.97]], "Zr": [[10.96, 5.89, 0.4], [8.04, 4.76, 4.19], [4.15, 8.53, 8.48], [1.97, 6.47, 9.26], [1.16, 1.16, 0.41], [1.28, 7.4, 12.38], [0.42, 3.82, 8.61], [7.59, 1.4, 11.31], [10.66, 1.27, 11.87], [0.41, 9.26, 9.87], [3.05, 3.67, 0.81], [3.43, 9.58, 3.99], [11.64, 11.51, 7.58], [8.37, 2.72, 1.55], [6.23, 10.43, 5.0], [0.68, 5.4, 1.99], [5.73, 4.37, 6.14], [6.0, 8.59, 11.02], [11.66, 2.96, 1.51], [7.2, 0.09, 3.03], [6.92, 9.88, 8.14], [5.67, 12.39, 9.66], [1.64, 9.17, 6.79], [4.04, 6.13, 11.71], [11.41, 9.53, 5.08], [5.94, 4.68, 1.22], [5.8, 7.28, 3.59], [8.18, 6.35, 1.6], [5.61, 11.73, 0.07], [1.01, 7.46, 4.23], [1.25, 10.5, 0.2], [9.95, 9.41, 9.17], [3.48, 6.52, 2.25], [2.05, 1.13, 8.16], [9.71, 11.02, 2.58], [4.09, 11.41, 7.2], [3.02, 12.18, 2.39], [2.47, 3.23, 5.95], [12.39, 12.21, 2.57], [10.67, 1.98, 9.06], [8.72, 4.46, 11.41], [10.13, 3.88, 6.58], [6.65, 7.37, 6.38], [5.5, 3.52, 11.09], [8.96, 7.94, 11.8], [8.57, 8.55, 4.1], [8.4, 12.59, 8.39], [0.36, 6.18, 6.8], [7.06, 9.48, 1.49], [1.56, 12.08, 5.36], [10.7, 6.56, 3.62], [3.14, 10.78, 10.36], [5.22, 5.54, 8.82], [9.97, 6.97, 6.73], [4.01, 9.19, 0.71], [4.65, 0.87, 4.84], [11.96, 8.66, 1.87], [10.08, 1.6, 3.93], [4.87, 2.23, 7.98], [8.07, 11.01, 11.14], [12.31, 4.24, 4.5], [3.44, 6.46, 5.99], [12.37, 1.74, 6.18], [5.17, 1.67, 1.28], [7.51, 1.89, 5.82], [3.26, 1.5, 10.91], [0.8, 4.39, 11.65], [9.05, 11.54, 5.58], [10.9, 10.64, 12.21], [4.48, 3.78, 3.59], [0.35, 12.33, 10.33], [7.66, 3.31, 8.72], [8.08, 6.71, 9.1], [11.36, 6.44, 9.8], [1.53, 2.11, 3.4]]}}, "density": {"method": "The volume that VASP's r²SCAN gave after the learned potential's quench.", "known_error": "Against 31 measured amorphous metals it was 3% high on average, and its root-mean-square error in a change was 9%.", "g_per_cm3": 7.01}}